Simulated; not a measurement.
{"material": "amorphous SiO₂/largely crystalline HfO₂ with an oxide layer of 75% Rb and 25% Ge", "family": "dipole layers between amorphous silica and largely crystalline hafnia", "design": {"dopant": "Rb", "codopant": "Ge", "share": 25}, "added_cations_1e14_per_cm2": {"Ge": 1.81, "Rb": 5.44}, "method": "Learned potentials made this structure. NEP89 quenched the two films, and PET-MAD relaxed them, and then, with every mass set to 25 u, melted the middle of the stack at 5000 K, held it at 3200 K for 4.5 ps, cooled it to 1400 K in 9 ps and then to 100 K, and relaxed it. r²SCAN at 500 eV (PAW, Γ point, dipole correction) then relaxed it for up to 12 steps, towards 0.12 eV/Å. Atoms tagged 0 stayed where the potentials put them, and those tagged 2 moved as one body. The undoped stacks' and crystalline oxides' values were calculated beforehand in the DFT code, with the same PAW files. A threshold shift is the vacuum step of a blank, which is the same stack with a layer of HfO₂, less this stack's.", "check_against_measurements": "This method missed its check: for six elements, differences between mean shifts were 0.32 V off, where 0.25 was allowed and predicting no change gives 0.44. That supports a large change's direction, and not its size. The other quantities are unchecked. No measured shift was compared for Ge. No measured shift was compared for Rb.", "limits": "There is no silicon channel, gate metal or fixed charge, and the layer was put at the interface by hand. The potentials have no explicit long-range electrostatics. PET-MAD's energies favour large dipoles more than r²SCAN's do, so it probably exaggerates differences between layers. The slab's free faces can set its gap. The melt's height is fixed by an assumed volume for each oxide, which the added thickness mostly repeats.", "note": "This is one small glass. Its step scatters from glass to glass by 0.6 to 1.2 V, depending on the layer, so only the mean of many is a prediction. A state's shares are as the DFT code divides it among the atoms, and another division would give other shares.", "zero_of_the_shifts": "The blank only adds HfO₂ to HfO₂, which should shift nothing, yet its vacuum step lies 0.26 ± 0.05 V from that of the stack with no layer, for an unknown cause. So the zero of these shifts is unsure by about that much, and those from the blank were mostly more negative than the measured ones.", "threshold_shift_of_all_cells_V": {"mean": -1.638, "standard_error": 0.102, "cells": 123, "mean_from_the_stack_with_no_layer": -1.373}, "r2SCAN": {"vacuum_step_hafnia_less_silica_eV": -0.176, "slab_gap_eV": 3.761, "highest_filled_state_shares": {"O": 0.93, "Si": 0.05, "Hf": 0.0, "Rb": 0.02, "Ge": 0.0}, "lowest_empty_state_shares": {"O": 0.57, "Si": 0.08, "Hf": 0.09, "Rb": 0.22, "Ge": 0.04}, "threshold_shift_V": -1.163, "largest_force_left_eV_per_angstrom": 0.081, "dopants": {"Ge": {"effective_coordination_number": 4.41, "oxygen_bond_angstrom": 1.817, "share_of_its_oxygens_on_Si": 0.11, "share_of_its_oxygens_on_Hf": 0.89}, "Rb": {"effective_coordination_number": 5.23, "oxygen_bond_angstrom": 2.954, "share_of_its_oxygens_on_Si": 0.62, "share_of_its_oxygens_on_Hf": 0.38}}, "Si_O_Si_bridges": 46, "oxygens_on_one_Si": 4, "O_O_bonds": 0}, "structure_from_the_learned_potentials": {"cell_angstrom": [10.5, 10.5, 30.0], "elements": "O Si O O O O Si O O O Si O O O Si O O Si O Si O Si O O O Si O Si Si O Si Si O O O O Si O O O O O Si O O O O O Si Si Si Si O O O O O O O O Si O O Si Si Si O O Si O Si O Hf O O O Hf Hf Hf O O O Hf Hf O O O Hf Hf O O Hf O O O O Hf O O Hf Hf Hf O O O O O O Hf O Hf O O O O O Hf O Hf Hf O Hf O Hf O O O O O O Hf O Hf O O O O O Hf Hf O O O O Rb O O O Rb O Rb Rb Ge O O Ge Rb O Rb", "tags": "101011110110010110111010100010111101110000100001001010100100000101101100222222211122122112121111122112221122211121212121212121212211221212111211111111111111111", "positions_angstrom": [[6.884, 5.292, 12.313], [9.276, 6.598, 9.105], [1.466, 10.222, 10.789], [2.996, 5.014, 5.388], [8.862, 1.887, 11.285], [0.355, 8.564, 12.554], [0.832, 4.614, 12.774], [0.1, 0.766, 12.883], [1.563, 6.036, 7.119], [8.581, 6.365, 10.557], [1.012, 10.055, 12.366], [9.256, 2.443, 7.673], [2.486, 1.594, 9.112], [7.581, 9.466, 13.829], [8.118, 1.306, 7.562], [6.875, 0.167, 11.377], [4.566, 4.002, 12.315], [5.619, 5.34, 8.659], [3.899, 0.714, 11.24], [2.804, 0.378, 10.117], [8.44, 1.994, 14.033], [3.418, 9.474, 7.642], [2.466, 9.989, 13.151], [8.483, 7.932, 8.587], [3.674, 1.824, 13.475], [4.455, 5.193, 6.091], [5.246, 6.572, 5.729], [1.819, 4.564, 6.456], [5.909, 4.28, 11.447], [4.248, 5.209, 7.749], [3.834, 0.324, 12.807], [1.715, 3.908, 10.171], [10.265, 3.455, 13.062], [0.874, 4.943, 11.197], [0.328, 7.123, 9.052], [6.668, 7.986, 11.828], [6.668, 9.54, 12.577], [3.036, 4.578, 9.761], [0.644, 3.569, 8.96], [4.739, 2.2, 7.805], [10.146, 8.079, 6.677], [4.772, 8.794, 7.066], [10.197, 7.417, 13.521], [6.522, 4.073, 8.14], [7.016, 1.912, 6.528], [3.622, 9.763, 9.245], [6.17, 6.789, 8.187], [6.493, 2.862, 10.964], [5.922, 2.996, 7.049], [5.887, 7.631, 6.814], [7.404, 1.522, 10.631], [8.675, 8.676, 7.161], [5.065, 9.823, 13.102], [8.685, 10.321, 7.21], [2.155, 2.748, 11.384], [0.257, 4.085, 6.352], [2.465, 3.141, 6.977], [2.29, 4.177, 13.468], [2.119, 8.528, 7.495], [7.323, 1.287, 8.976], [10.026, 3.853, 7.806], [3.101, 0.407, 6.909], [5.366, 3.873, 5.789], [7.674, 6.689, 11.878], [0.922, 7.451, 7.558], [9.45, 1.991, 12.844], [10.134, 7.89, 15.044], [9.201, 5.213, 8.206], [3.208, 3.131, 12.578], [5.552, 5.327, 10.25], [3.167, 1.871, 7.657], [7.318, 8.254, 6.323], [9.741, 2.408, 23.082], [8.386, 9.412, 24.543], [3.135, 5.907, 24.553], [8.385, 5.907, 24.544], [9.754, 5.906, 23.076], [7.084, 4.155, 24.182], [9.753, 9.409, 23.074], [9.484, 5.778, 20.87], [7.241, 6.965, 18.633], [4.79, 6.264, 17.131], [1.839, 7.657, 24.183], [7.09, 7.658, 24.174], [4.237, 4.071, 18.958], [8.327, 0.672, 22.592], [5.936, 2.41, 24.611], [0.306, 2.393, 19.42], [8.15, 7.526, 20.327], [3.077, 4.15, 22.601], [2.45, 7.851, 15.869], [1.831, 0.66, 24.19], [1.492, 4.009, 18.856], [4.323, 9.595, 20.827], [6.93, 5.832, 20.806], [0.18, 9.256, 17.186], [2.965, 7.704, 20.499], [0.683, 2.408, 24.612], [5.606, 4.155, 22.798], [5.536, 2.469, 19.437], [2.875, 4.202, 20.459], [4.501, 5.908, 23.08], [0.358, 4.155, 22.799], [5.946, 5.913, 24.602], [1.744, 6.024, 20.391], [9.485, 2.398, 20.953], [3.09, 7.66, 22.598], [5.605, 0.662, 22.798], [4.489, 2.409, 23.089], [1.736, 9.41, 20.741], [2.84, 0.69, 20.501], [4.216, 5.814, 20.938], [5.947, 9.406, 24.604], [6.69, 0.814, 18.879], [5.616, 7.659, 22.786], [1.494, 0.777, 18.94], [7.084, 0.66, 24.181], [4.246, 0.818, 19.012], [4.501, 9.409, 23.082], [0.323, 9.512, 19.21], [3.127, 2.411, 24.571], [3.831, 7.934, 17.42], [8.328, 4.149, 22.594], [8.092, 4.154, 20.473], [0.694, 5.911, 24.606], [0.462, 6.195, 17.098], [3.135, 9.411, 24.554], [4.226, 2.454, 20.989], [0.357, 0.662, 22.799], [3.076, 0.671, 22.603], [5.626, 5.826, 19.151], [9.495, 0.724, 18.951], [1.832, 4.155, 24.189], [8.378, 2.41, 24.561], [6.753, 4.04, 18.854], [0.368, 7.658, 22.789], [9.484, 4.049, 18.898], [8.341, 7.66, 22.588], [8.12, 0.619, 20.434], [0.201, 5.726, 19.09], [9.42, 9.484, 20.892], [0.693, 9.405, 24.605], [5.257, 9.328, 17.54], [9.876, 7.634, 19.194], [8.519, 0.268, 16.044], [8.725, 6.911, 13.093], [1.711, 2.449, 20.857], [6.976, 2.4, 20.838], [2.899, 4.203, 16.493], [0.607, 6.05, 13.514], [8.835, 4.224, 15.587], [2.915, 7.1, 10.256], [0.774, 7.809, 16.444], [4.586, 7.634, 19.322], [2.164, 8.098, 18.602], [5.487, 9.892, 19.238], [7.338, 7.668, 16.02], [6.933, 9.29, 20.217], [3.783, 7.038, 13.629]]}, "structure_after_r2SCAN": {"cell_angstrom": [10.5, 10.5, 30.0], "elements": "O Si O O O O Si O O O Si O O O Si O O Si O Si O Si O O O Si O Si Si O Si Si O O O O Si O O O O O Si O O O O O Si Si Si Si O O O O O O O O Si O O Si Si Si O O Si O Si O Hf O O O Hf Hf Hf O O O Hf Hf O O O Hf Hf O O Hf O O O O Hf O O Hf Hf Hf O O O O O O Hf O Hf O O O O O Hf O Hf Hf O Hf O Hf O O O O O O Hf O Hf O O O O O Hf Hf O O O O Rb O O O Rb O Rb Rb Ge O O Ge Rb O Rb", "tags": "101011110110010110111010100010111101110000100001001010100100000101101100222222211122122112121111122112221122211121212121212121212211221212111211111111111111111", "positions_angstrom": [[6.868, 5.318, 12.312], [9.276, 6.598, 9.105], [1.446, 10.251, 10.767], [2.996, 5.014, 5.388], [8.847, 1.9, 11.279], [0.342, 8.562, 12.449], [0.782, 4.618, 12.788], [0.057, 0.761, 12.87], [1.563, 6.036, 7.119], [8.554, 6.368, 10.539], [0.983, 10.068, 12.342], [9.256, 2.443, 7.673], [2.486, 1.594, 9.112], [7.585, 9.498, 13.773], [8.118, 1.306, 7.562], [6.844, 0.172, 11.344], [4.569, 4.019, 12.327], [5.619, 5.34, 8.659], [3.884, 0.714, 11.238], [2.799, 0.38, 10.112], [8.375, 2.007, 14.01], [3.418, 9.474, 7.642], [2.43, 10.018, 13.129], [8.483, 7.932, 8.587], [3.64, 1.847, 13.451], [4.455, 5.193, 6.091], [5.246, 6.572, 5.729], [1.819, 4.564, 6.456], [5.911, 4.285, 11.451], [4.248, 5.209, 7.749], [3.807, 0.336, 12.808], [1.676, 3.993, 10.175], [10.264, 3.427, 13.095], [0.753, 4.926, 11.205], [0.328, 7.123, 9.052], [6.632, 7.993, 11.811], [6.64, 9.556, 12.547], [2.933, 4.794, 9.781], [0.644, 3.569, 8.96], [4.739, 2.2, 7.805], [10.146, 8.079, 6.677], [4.772, 8.794, 7.066], [10.202, 7.445, 13.466], [6.522, 4.073, 8.14], [7.016, 1.912, 6.528], [3.622, 9.763, 9.245], [6.17, 6.789, 8.187], [6.479, 2.867, 10.96], [5.922, 2.996, 7.049], [5.887, 7.631, 6.814], [7.393, 1.529, 10.63], [8.675, 8.676, 7.161], [5.048, 9.842, 13.092], [8.685, 10.321, 7.21], [2.192, 2.813, 11.319], [0.257, 4.085, 6.352], [2.465, 3.141, 6.977], [2.272, 4.205, 13.429], [2.119, 8.528, 7.495], [7.323, 1.287, 8.976], [10.026, 3.853, 7.806], [3.101, 0.407, 6.909], [5.366, 3.873, 5.789], [7.658, 6.71, 11.862], [0.922, 7.451, 7.558], [9.417, 1.995, 12.849], [10.166, 7.993, 14.955], [9.201, 5.213, 8.206], [3.199, 3.158, 12.554], [5.54, 5.307, 10.242], [3.167, 1.871, 7.657], [7.318, 8.254, 6.323], [9.817, 2.516, 22.901], [8.462, 9.52, 24.361], [3.212, 6.016, 24.371], [8.462, 6.015, 24.363], [9.83, 6.015, 22.894], [7.161, 4.263, 24.0], [9.83, 9.517, 22.892], [9.548, 5.885, 20.688], [7.302, 7.093, 18.466], [4.868, 6.403, 16.826], [1.915, 7.765, 24.001], [7.167, 7.766, 23.992], [4.32, 4.204, 18.775], [8.404, 0.78, 22.411], [6.012, 2.518, 24.429], [0.396, 2.501, 19.26], [8.224, 7.65, 20.155], [3.154, 4.258, 22.42], [2.495, 7.956, 15.701], [1.908, 0.768, 24.008], [1.572, 4.121, 18.697], [4.41, 9.684, 20.597], [6.99, 5.929, 20.617], [0.245, 9.388, 17.034], [3.02, 7.809, 20.317], [0.76, 2.516, 24.43], [5.683, 4.264, 22.616], [5.614, 2.598, 19.256], [2.958, 4.314, 20.293], [4.578, 6.016, 22.898], [0.434, 4.263, 22.618], [6.022, 6.021, 24.421], [1.816, 6.13, 20.237], [9.555, 2.511, 20.77], [3.166, 7.768, 22.417], [5.682, 0.77, 22.616], [4.566, 2.517, 22.908], [1.817, 9.522, 20.575], [2.922, 0.802, 20.321], [4.297, 5.913, 20.769], [6.023, 9.514, 24.422], [6.781, 0.949, 18.682], [5.693, 7.768, 22.604], [1.581, 0.886, 18.772], [7.161, 0.769, 24.0], [4.332, 0.955, 18.823], [4.577, 9.518, 22.9], [0.404, 9.621, 19.048], [3.204, 2.519, 24.389], [3.899, 8.045, 17.224], [8.405, 4.257, 22.412], [8.172, 4.261, 20.294], [0.771, 6.02, 24.425], [0.538, 6.304, 16.96], [3.211, 9.519, 24.372], [4.3, 2.57, 20.799], [0.434, 0.77, 22.617], [3.153, 0.78, 22.422], [5.705, 5.931, 18.991], [9.576, 0.846, 18.776], [1.909, 4.263, 24.007], [8.454, 2.518, 24.38], [6.849, 4.152, 18.633], [0.445, 7.767, 22.608], [9.563, 4.157, 18.717], [8.417, 7.768, 22.407], [8.205, 0.741, 20.257], [0.28, 5.84, 18.941], [9.486, 9.599, 20.713], [0.77, 9.513, 24.424], [5.329, 9.437, 17.372], [9.946, 7.745, 19.036], [8.44, 0.294, 16.033], [8.72, 6.949, 13.057], [1.786, 2.555, 20.691], [7.041, 2.524, 20.651], [2.903, 4.319, 16.355], [0.593, 6.07, 13.49], [8.54, 4.103, 15.907], [2.732, 7.248, 10.546], [0.841, 7.925, 16.324], [4.596, 7.664, 19.095], [2.202, 8.212, 18.419], [5.575, 10.043, 19.041], [7.414, 7.681, 15.867], [7.013, 9.418, 20.016], [4.099, 6.791, 13.793]]}, "run_times": ["melt and quench of 2 cells with the learned potential PET-MAD, 64 runs (159 atoms): 2,054 to 6,371 s each on 4 vCPUs (AMD EPYC, Intel Xeon).", "r²SCAN relaxation, 125 runs (159 atoms): 105 to 773 s each on 16 vCPUs (AMD EPYC, Intel Xeon).", "HSE06 single point, 4 runs (159 atoms): 440 to 1,208 s each on 16 vCPUs (AMD EPYC, Intel Xeon)."]}